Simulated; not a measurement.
{"material": "GaN with Ca on 16.7% of the cation sites and Ta on 8.33% of the cation sites, stress-free", "series": ["GaN with 8 X on cation sites and 4 Ta on cation sites, in a cell of 48 formula units, stress-free: the element X changes", "GaN with 8 Ca on cation sites and 4 X on cation sites, in a cell of 48 formula units, stress-free: the element X changes", "GaN with 2n Ca on cation sites and n Ta on cation sites, in a cell of 48 formula units, stress-free: the number n changes"], "method": "Plane-wave PAW DFT in our DFT code, with static nuclei, in a neutral periodic cell of 48 formula units, Ga36Ca8Ta4N48. Structures were searched with the learned potential PET-MAD, which also proposed the steps, and relaxed on r²SCAN+rVV10's forces at the k-point (¼, ¼, ¼). Values in r²SCAN, PBEsol and LDA are each relaxed again in that functional, on its own lattice, and HSE06's are single points on the r²SCAN+rVV10 structures. Energies, gaps and charges are taken on four k-points that include Γ, after a search for lower electronic states, which also tries spin in the main method, and in the others if the gap is narrow. A gap is between the last filled and the first empty level there, a defect's included. The smooth cutoff is centred at 570 eV, or 510 eV in HSE06. The cell's size and c/a are free, and it keeps its hexagonal shape. The cations are in one fixed quasi-random arrangement. Coordinations are Hoppe's effective ones, with their weighted bond lengths. The dopants' and vacancies' sites aren't searched again in the reversed state, so it can differ in energy. Uniform reversal is a climbing elastic band on which the columns of atoms along c are held in step. The atoms are otherwise free. A barrier is its top over the starting state. That top wasn't tested for a second unstable direction, so a lower way may lie beside it. The polarisation is half the charge that a reversal moves along c, by Berry phases. Those phases, and the images' and the reversed state's energies, are at (¼, ¼, ¼). The steepest slope is the field along c at which the band's own path would run downhill throughout. Nothing is relaxed in a field, so it only estimates the intrinsic coercive field. Real films switch by nuclei and moving walls, at lower fields. The free path holds no atoms, and its barrier depends on the cell's size. It was searched with PET-MAD, on which its way between the saddles rests. The other methods have only the saddle that is highest in the main one.", "known_errors": ["The checks against measurements give mean differences, for r²SCAN+rVV10 unless another method is named. Our marks were set beforehand. A value's is in brackets, and changes between compositions or stresses have to be within 50% of their size, with 80% going the right way.", "The polarisation, against the remanent one of AlScN, AlBN, AlYN, AlGdN, GaScN and ZnMgO films: 7% off on 15 values (mark 10%); the changes are 37% off; 6 of 6 go the right way. This met our marks.", "The steepest slope of a uniform reversal's energy against its polarisation, in stress-free cells, against alloy films' coercive fields: 4.0 times as large on 9 values (mark 50%). This missed our marks. In clamped AlScN it's 6 times. Films switch by nuclei and moving walls.", "That slope's relative changes, against those of coercive fields: the changes are 39% off; 12 of 14 go the right way. This met our marks.", "Barriers have no measured values. Other dopants weren't checked, nor the effects of vacancies.", "VASP's r²SCAN+rVV10 differs by 1% on 6 barriers (of 228 meV per formula unit on average).", "In undoped crystals, on 24 barriers (of 409 meV per formula unit on average), the differences from the RPA are 3% for r²SCAN+rVV10, 4% for r²SCAN, 8% for PBEsol, 4% for LDA and 2% for HSE06.", "The free path is searched twice, the second time harder, and the lower sound one is kept. ", "Our DFT code warns that the Berry phases' mesh is coarse, but 2×2×4 k-points changed 7 polarisations by 0.2% at most.", "Another quasi-random arrangement of the dopants changed 12 uniform barriers by 4% on average, and 19 meV per formula unit at most."], "starting_state": {"r²SCAN+rVV10": {"a_A": 3.301, "c_A": 5.279, "c_over_a": 1.599, "mean_u": 0.3813, "least_and_most_buckling_of_a_column_A": [0.27, 0.77], "volume_per_cation_site_A3": 24.9, "by_element": {"Ga": {"coordination": 3.9, "bond_A": 1.956, "bader_charge_e": 1.64}, "Ca": {"coordination": 4.0, "bond_A": 2.264, "bader_charge_e": 1.45}, "Ta": {"coordination": 3.9, "bond_A": 1.949, "bader_charge_e": 2.47}, "N": {"coordination": 3.6, "bond_A": 1.972, "bader_charge_e": -1.68}}}, "gap_eV": {"r²SCAN+rVV10": 1.68, "HSE06": 2.55}}, "uniform_reversal": {"by the layered hexagonal structure": {"motion": "Each buckled layer flattens, and buckles the other way.", "barrier_meV_per_formula_unit": {"r²SCAN+rVV10": 321.7, "r²SCAN": 332.4, "PBEsol": 295.7, "LDA": 299.3, "HSE06": 333.4}, "polarisation_uC_per_cm2": {"r²SCAN+rVV10": 122.9, "r²SCAN": 122.5, "PBEsol": 122.7, "LDA": 125.0}, "steepest_slope_as_a_field_there_and_back_MV_per_cm": {"r²SCAN+rVV10": [33.6, 30.9], "r²SCAN": [34.4, 32.8], "PBEsol": [31.0, 28.5], "LDA": [31.6, 28.6]}, "reversed_state's_energy_meV_per_formula_unit": {"r²SCAN+rVV10": 16.4, "r²SCAN": 16.1, "PBEsol": 15.1, "LDA": 15.7}, "r²SCAN+rVV10": {"anions'_mean_travel_against_the_cations_A": 1.258, "effective_charge_of_an_anion_over_that_travel_e": -3.04, "images": {"charge_switched_uC_per_cm2": [0.0, 5.0, 13.2, 27.2, 50.5, 83.9, 122.8, 162.9, 196.3, 218.8, 232.4, 240.8, 245.9], "energy_meV_per_formula_unit": [0.0, 13.2, 56.0, 123.3, 207.7, 287.3, 320.9, 286.6, 210.0, 131.0, 67.8, 28.9, 16.4], "largest_force_left_eV_per_A": 0.06}}, "top": {"r²SCAN+rVV10": {"a_A": 3.464, "c_A": 4.619, "c_over_a": 1.333, "mean_u": 0.5011, "least_and_most_buckling_of_a_column_A": [-0.03, 0.01], "volume_per_cation_site_A3": 24.0, "by_element": {"Ga": {"coordination": 3.8, "bond_A": 1.985, "bader_charge_e": 1.66}, "Ca": {"coordination": 4.8, "bond_A": 2.277, "bader_charge_e": 1.43}, "Ta": {"coordination": 4.2, "bond_A": 2.0, "bader_charge_e": 2.52}, "N": {"coordination": 3.7, "bond_A": 2.01, "bader_charge_e": -1.69}}}, "gap_eV": {"r²SCAN+rVV10": 1.59, "HSE06": 2.34}}}}, "lowest_free_path_found": {"search": "PET-MAD relaxed 10 paths, towards 1 reversed state. The one that was kept, by its r²SCAN+rVV10 top, began as the route by the layered hexagonal structure, taken by single columns. It has 18 high summits in PET-MAD, of which r²SCAN+rVV10 refined 1.", "barrier_meV_per_formula_unit": {"r²SCAN+rVV10": 83.6, "r²SCAN": 79.3, "PBEsol": 78.0, "LDA": 83.5, "HSE06": 78.3}, "r²SCAN+rVV10": {"barrier_eV_per_cell": 4.01, "barrier_over_the_lowest_uniform_one": 0.26, "columns_at_the_top": {"under a fifth of the way": 12, "on their way": 1, "over four fifths of the way": 11}}, "top": {"r²SCAN+rVV10": {"a_A": 3.305, "c_A": 5.362, "c_over_a": 1.623, "mean_u": 0.4955, "least_and_most_buckling_of_a_column_A": [-0.77, 0.8], "volume_per_cation_site_A3": 25.36, "by_element": {"Ga": {"coordination": 3.8, "bond_A": 1.955, "bader_charge_e": 1.64}, "Ca": {"coordination": 4.0, "bond_A": 2.277, "bader_charge_e": 1.45}, "Ta": {"coordination": 4.0, "bond_A": 1.946, "bader_charge_e": 2.48}, "N": {"coordination": 3.5, "bond_A": 1.969, "bader_charge_e": -1.68}}}, "gap_eV": {"r²SCAN+rVV10": 1.6, "HSE06": 2.45}}}, "changes": {"from": "GaN, stress-free", "the barrier to uniform reversal by the layered hexagonal structure, in meV per formula unit": {"r²SCAN+rVV10": -168.5, "r²SCAN": -163.0, "PBEsol": -172.4, "LDA": -187.7, "HSE06": -156.3, "methods_agree_on_the_sign": "yes"}, "the barrier on the lowest free path found, in meV per formula unit": {"r²SCAN+rVV10": -42.6, "r²SCAN": -40.7, "PBEsol": -40.5, "LDA": -43.1, "HSE06": -38.1, "methods_agree_on_the_sign": "yes"}, "the polarisation that reverses by the layered hexagonal structure, in μC/cm²": {"r²SCAN+rVV10": -11.3, "r²SCAN": -11.0, "PBEsol": -11.0, "LDA": -11.6, "methods_agree_on_the_sign": "yes"}}, "r²SCAN+rVV10_structure_at_the_top_by_the_layered_hexagonal_structure": {"cell_A": [[10.393, 0.0, 0.0], [0.0, 12.0, 0.0], [0.0, 0.0, 9.238]], "fractional_positions": {"Ga": "0.9943 0.0099 0.9725; 0.1542 0.2581 0.9731; 0.0010 0.1602 0.2272; 0.1590 0.4157 0.2282; 0.9962 0.9964 0.4688; 0.1542 0.2491 0.4633; 0.9932 0.1683 0.7132; 0.1457 0.4156 0.7095; 0.9944 0.4963 0.9795; 0.0019 0.6654 0.2109; 0.1658 0.9257 0.2054; 0.9900 0.5010 0.4593; 0.1521 0.7554 0.4740; 0.9955 0.6608 0.7277; 0.1587 0.9267 0.7340; 0.3315 0.1745 0.2125; 0.5017 0.4182 0.2228; 0.5110 0.2469 0.4643; 0.3295 0.4977 0.9722; 0.5060 0.7340 0.9385; 0.4983 0.9205 0.2138; 0.5104 0.7487 0.4974; 0.5086 0.9318 0.7207; 0.8407 0.2532 0.9791; 0.6732 0.1557 0.2120; 0.6734 0.9958 0.4738; 0.8303 0.2429 0.4643; 0.6790 0.1644 0.7316; 0.8423 0.4131 0.7171; 0.6729 0.5056 0.9547; 0.8364 0.7492 0.9628; 0.8393 0.9145 0.2179; 0.6764 0.4982 0.4877; 0.8414 0.7539 0.4758; 0.6873 0.6642 0.7163; 0.8388 0.9201 0.7238", "Ca": "0.1558 0.7547 0.9673; 0.3381 0.0057 0.9684; 0.5096 0.2570 0.9820; 0.3336 0.0024 0.4686; 0.5051 0.4192 0.7200; 0.3293 0.4801 0.4678; 0.6714 0.9889 0.9698; 0.8261 0.4122 0.2243", "Ta": "0.3292 0.1772 0.7221; 0.3327 0.6699 0.2287; 0.3255 0.6622 0.7123; 0.6671 0.6735 0.2248", "N": "0.0031 0.0001 0.2221; 0.1640 0.2470 0.2203; 0.9996 0.1589 0.4769; 0.1358 0.4065 0.4574; 0.9947 0.0038 0.7198; 0.1531 0.2580 0.7168; 0.9978 0.1732 0.9644; 0.1634 0.4209 0.9809; 0.0112 0.5101 0.2182; 0.1700 0.7509 0.2230; 0.9983 0.6647 0.4763; 0.1477 0.9094 0.4737; 0.9970 0.5012 0.7214; 0.1651 0.7518 0.7172; 0.9784 0.6534 0.9633; 0.1489 0.9345 0.9664; 0.3387 0.0048 0.2197; 0.4982 0.2477 0.2308; 0.3288 0.1982 0.4903; 0.5284 0.4094 0.4556; 0.3265 0.0151 0.7179; 0.5079 0.2274 0.7148; 0.3136 0.1903 0.9458; 0.5024 0.4424 0.9872; 0.3278 0.5076 0.2249; 0.4964 0.7577 0.2252; 0.3318 0.6807 0.4691; 0.5206 0.9031 0.5117; 0.3006 0.5069 0.7219; 0.5080 0.7036 0.7132; 0.3450 0.6589 0.9728; 0.4958 0.8857 0.9250; 0.6613 0.9882 0.2331; 0.8379 0.2276 0.2380; 0.6666 0.1579 0.4627; 0.8334 0.4166 0.4798; 0.6823 0.0039 0.7118; 0.8332 0.2511 0.7051; 0.6934 0.1695 0.9825; 0.8324 0.4144 0.9630; 0.6482 0.5208 0.2186; 0.8400 0.7437 0.2266; 0.6726 0.6673 0.4601; 0.8359 0.9135 0.4549; 0.6942 0.5094 0.7245; 0.8371 0.7562 0.7143; 0.6725 0.6706 0.9820; 0.8562 0.9029 0.9881"}}, "run_times": ["one route's r²SCAN+rVV10 relaxations and elastic bands in our DFT code, with starts and steps from PET-MAD (96 atoms): 641 s on 8 vCPUs (AMD EPYC).", "a search for paths with PET-MAD, and its r²SCAN+rVV10 saddles in our DFT code, 2 runs (96 atoms): 2,934 to 7,625 s each on 16 vCPUs (Intel Xeon Platinum 8375C, Intel Xeon Platinum 8488C).", "r²SCAN+rVV10 single points in our DFT code, with a search for lower electronic states and Bader charges (96 atoms): 1,396 s on 16 vCPUs (Intel Xeon).", "the phases, bands and saddle relaxed again in r²SCAN, in our DFT code, with steps from PET-MAD (96 atoms): 2,743 s on 8 vCPUs (Intel Xeon).", "r²SCAN single points in our DFT code, with a search for lower electronic states (96 atoms): 227 s on 16 vCPUs (AMD EPYC).", "the phases, bands and saddle relaxed again in PBEsol, in our DFT code, with steps from PET-MAD (96 atoms): 1,524 s on 8 vCPUs (Intel Xeon).", "PBEsol single points in our DFT code, with a search for lower electronic states (96 atoms): 197 s on 16 vCPUs (Intel Xeon).", "the phases, bands and saddle relaxed again in LDA, in our DFT code, with steps from PET-MAD (96 atoms): 890 s on 8 vCPUs (Intel Xeon).", "LDA single points in our DFT code, with a search for lower electronic states (96 atoms): 84 s on 16 vCPUs (Intel Xeon).", "HSE06 single points in our DFT code, with a search for lower electronic states (96 atoms): 4,343 s on 16 vCPUs (Intel Xeon).", "r²SCAN+rVV10 single points in our DFT code, with a search for lower electronic states and Berry phases (96 atoms): 309 s on 16 vCPUs (AMD EPYC).", "r²SCAN single points in our DFT code, with a search for lower electronic states and Berry phases (96 atoms): 296 s on 16 vCPUs (AMD EPYC).", "PBEsol single points in our DFT code, with a search for lower electronic states and Berry phases (96 atoms): 246 s on 16 vCPUs (Intel Xeon).", "LDA single points in our DFT code, with a search for lower electronic states and Berry phases (96 atoms): 208 s on 16 vCPUs (Intel Xeon)."]}